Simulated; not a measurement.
{"formula": "Ra2PaAmO6", "space_group": "Fm-3m", "property": "band gap", "method": {"name": "HSE06, without phonons or spin–orbit coupling", "program": "our DFT code", "known_error": "We have no test on such magnets, and in our tests on four magnetic dioxides of actinides HSE06 missed the measured gap by 0.3 eV on average."}, "notes": ["Whether the gap is direct is judged in the zone of the magnetic cell, which is twice as large as the crystal's primitive cell and folds its bands.", "With americium this gap may depend on the code: in our one test, of its diiodide, VASP's was 0.4 eV narrower than our DFT code's.", "Spin–orbit coupling, which is left out, splits a partly filled f shell, and may change this gap markedly.", "The remaining notes are on the crystal's structure and ground state.", "Nearly all the compounds of Am and Ra from which the hull is built are copies of like elements' compounds, so a missing competing phase is likelier than usual.", "Few compounds of Pa have been made, so a missing competing phase is likelier than usual.", "A partly filled 5f shell has several states in r²SCAN, and a calculation can end in one that is up to 0.1 eV per atom above the lowest, with another gap and another ranking of the magnetic orders. In our tests against measurement, r²SCAN bound trivalent americium too weakly, by about 0.8 eV for each Am atom, and tetravalent by 0.4. So it can make americium divalent where it really isn't.", "The ground state's moments on americium are the spins alone, without the orbital moments that spin–orbit coupling brings. In trivalent americium, the usual kind, the orbital moment cancels the spin, so americium may really have no moment.", "r²SCAN puts the filled 5f levels of americium too high and the empty ones too low, so the real gap may be much wider than r²SCAN's, as it was by 1.5 to 2 eV in our tests of three dioxides.", "r²SCAN can choose the wrong magnetic order, or give one to a crystal that really has none."], "caution": "The crystal's structure or ground state is in some doubt; see the notes after the results.", "values": {"band_gap_eV": 3.11, "gap_type": "indirect", "least_direct_gap_eV": 3.29, "band_gap_with_spin_orbit_eV": null}, "structure": {"cell": {"a": 8.995}, "sites": [["Ra", "8c", 0.25, 0.25, 0.25], ["Pa", "4a", 0, 0, 0], ["Am", "4b", 0.5, 0.5, 0.5], ["O", "24e", 0.242, 0, 0]], "relaxed_in": "r²SCAN", "starting_structure": "a guess, made by putting other elements into another crystal's structure, with its cell estimated from like compounds, by learned potentials and a fit to DFT's volumes"}, "ground_state": {"method": "r²SCAN", "program": "our DFT code", "energy_above_hull_meV_per_atom": 0, "band_gap_eV": 0.66, "band_gap_with_spin_orbit_eV": 0.47, "magnetic_order": "antiferromagnetic", "kind_of_order_is_decided_in_this_method": false}, "notes_on_the_results": {"notes": ["HSE06 with spin–orbit coupling isn't set up here for magnets. The change that the coupling makes in r²SCAN would leave a gap of 2.91 eV, but what it does to this partly filled shell there needn't hold in HSE06.", "The remaining notes are on the crystal's structure and ground state.", "The magnetic order is undecided, since the lowest states are too close to rank with confidence.", "The gap depends on the order: in r²SCAN and on the same k-points, another state, with a net moment of 6.0 μB per formula unit, has a gap that is 0.14 eV narrower.", "In its magnetic order, a distortion strains the crystal by up to 0.7% and shifts atoms by up to 0.05 Å, which is averaged out in the structure that is given."]}, "run_times": {"this_property": ["Our DFT code, HSE06 single point with band energies, 2 runs (20 atoms, 16 k-points, spin-polarised): 4.0 min (bands at 3 k-points) and 9.5 min (bands at 4 k-points) on 32 vCPUs.", "Our DFT code, PBEsol+U single point, 2 runs (20 atoms, 16 k-points, spin-polarised): 20 to 38 s each on 4 vCPUs (Intel Xeon).", "Our DFT code, PBEsol+U search for the lowest filling of the orbitals (20 atoms, 16 k-points, spin-polarised, light settings): 68 s on 4 vCPUs (Intel Xeon).", "Together these used 7.4 vCPU-hours."]}}